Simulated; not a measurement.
{"formula": "Rb2K2V2O7", "space_group": "C2/m", "property": "relaxed structure and formation energy", "method": {"name": "r²SCAN", "program": "dft", "known_error": "On oxides and halides in our tests, it missed measured formation enthalpies by 0.07 eV per atom and volumes by 1% on average. Its competing phases and elements may have used any of our builds. Put on one zero, their energies agreed within 0.13 meV per atom in nine of ten, but about one magnetic run in fifty ended in another state."}, "notes": ["A learned potential took the relaxation's first steps, and DFT finished it. No distortion of lower symmetry was looked for, except any that an order of spins or orbitals brings, so the crystal may be unstable against one.", "The hull is built from a list of measured and predicted phases of these elements, in the same method. Most of those were relaxed by a learned potential and then loosely by DFT, which in a few left the potential's cell as it was.", "In our tests the cohesive energies of 22 transition metals missed by 0.4 eV per atom on average, and a compound carries its elements' errors in proportion.", "A label such as Rb1 counts that element's sites, in the structure's order.", "The formation energy is relative to bcc Rb, bcc K, bcc V and O₂ molecules.", "In a chromate or an alkali metal's vanadate, the gap in r²SCAN can be too wide, as four were by 15 to 23% in our tests."], "structure": {"cell": {"a": 10.665, "b": 6.38, "c": 7.284, "beta": 103.08}, "sites": [["Rb", "2a", 0, 0, 0], ["Rb", "2c", 0, 0, 0.5], ["K", "4i", 0.318, 0, 0.3028], ["V", "4i", 0.3629, 0, 0.8004], ["O", "2b", 0, 0.5, 0], ["O", "4i", 0.2224, 0, 0.868], ["O", "8j", 0.125, 0.2843, 0.3275]], "relaxed_in": "r²SCAN", "before_relaxation": {"source": "a calculated one from the Open Quantum Materials Database", "space_group": "C2/m", "cell": {"a": 10.508, "b": 6.233, "c": 7.253, "beta": 103.23}, "sites": [["Rb", "2a", 0, 0, 0], ["Rb", "2c", 0, 0, 0.5], ["K", "4i", 0.3239, 0, 0.299], ["V", "4i", 0.36, 0, 0.7969], ["O", "2b", 0, 0.5, 0], ["O", "4i", 0.2133, 0, 0.8599], ["O", "8j", 0.1264, 0.2783, 0.3334]]}}, "values": {"formation_energy_eV_per_atom": -2.446, "energy_above_hull_meV_per_atom": 28, "cohesive_energy_eV_per_atom": 4.94, "band_gap_eV": 3.87, "gap_is_direct": true, "least_direct_gap_eV": 3.87, "density_g_per_cm3": 3.18, "volume_Å3_per_atom": 18.57, "magnetic_order": "none", "dimensions_of_bonding": 3, "is_polar": false, "nearest_neighbours_Å": {"V–O": 1.68, "Rb–O": 2.72, "K–O": 2.78}, "neighbours": {"Rb1": "8 O (2 at 2.75, 4 at 3.05 and 2 at 3.19 Å) [RbO₈ hexagonal bipyramid]", "Rb2": "6 O (4 at 2.72 and 2 at 3.15 Å) [RbO₆ octahedron, uneven bonds, angles 84 to 96°]", "K": "10 O at 2.78 to 3.52 Å", "V": "4 O (3 at 1.68 and 1 at 1.81 Å) [VO₄ tetrahedron]", "O1": "2 V at 1.81 Å (180° apart), 2 Rb at 3.19 Å and 2 K at 3.25 Å", "O2": "1 V at 1.68 Å, 2 Rb at 2.75 and 3.15 Å and 3 K (1 at 3.10 and 2 at 3.42 Å)", "O3": "1 V at 1.68 Å, 2 Rb at 2.72 and 3.05 Å and 3 K (1 at 2.78, 1 at 2.96 and 1 at 3.52 Å)"}, "shortest_distances_of_other_pairs_Å": {"K–V": 3.55, "Rb–K": 3.6, "V–V": 3.63, "Rb–Rb": 3.64, "Rb–V": 3.67}, "lowest_mixture_of_other_formulas": [{"formula": "Rb3KV2O7", "space_group": "C2/m", "share_of_atoms": 0.667, "formation_energy_eV_per_atom": -2.472, "structure_is_from": "OQMD"}, {"formula": "K4V2O7", "space_group": "C2/m", "share_of_atoms": 0.333, "formation_energy_eV_per_atom": -2.468, "structure_is_from": "the Materials Project"}], "energy_above_that_mixture_meV_per_atom": 24}, "notes_on_the_results": {"notes": ["Through its 4 O, V shares a corner with 1 V (V–O–V 180°). That count leaves out Rb and K.", "The crystal lies 28 meV per atom above another structure of this formula, one from OQMD in space group C2/m too but with its atoms arranged differently. That structure has a formation energy of −2.474 eV per atom and 18.1 Å³ per atom, and is listed with 13 atoms in its primitive cell. On its own mesh of k-points, that structure's gap is 3.9 eV in r²SCAN.", "No moments survive from a start with parallel spins.", "The band gap is direct, at Γ. The conduction bands are as low at the zone-boundary point k = (1, 0, 0), to within 0.01 eV. Here k is in the reciprocal axes of the conventional cell."]}, "run_times": {"relaxation_and_ground_state": ["The learned potential PET-OMat, first guess at the structure, which DFT may not use (13 atoms): 8 s on 4 vCPUs (AMD EPYC).", "r²SCAN single point, 2 runs (13 atoms): 23 s (180 k-points) and 24 s (36 k-points, spin-polarised) on 4 vCPUs (Intel Xeon).", "r²SCAN relaxation (13 atoms, 36 k-points, 6 steps): 35 s on 4 vCPUs (Intel Xeon).", "r²SCAN single point with band energies (13 atoms, 48 k-points, bands at 90 k-points): 12 s on 16 vCPUs (Intel Xeon).", "r²SCAN single point with band energies (13 atoms, 48 k-points, bands at 10 k-points): 15 s on 4 vCPUs (Intel Xeon).", "Together these used 10 vCPU-minutes."]}}